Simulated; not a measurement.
{"formula": "C16H28N2O16S2", "space_group": "P-1", "property": "refractive index and optical absorption", "method": {"name": "r²SCAN+rVV10 by independent particles, moved to HSE06's gap, without excitons, local fields, phonons or spin–orbit coupling", "program": "dft", "known_error": "In our tests on three crystals of molecules or rare-gas atoms the refractive index was 6 to 9% too high, partly because their relaxed cells are denser than the measured ones."}, "notes": ["Local fields, which are strong in a molecule or a molecular ion, would lower the index most along its bonds, and can halve the birefringence, though they hardly changed a carbonate's.", "The onsets rest on HSE06's gap, which is too narrow in such crystals, and leave out excitons, which lower a real edge and so take back much of that error, or reverse it. In our two tests, that gap lay 0.3 and 0.4 eV above the measured edge of absorption.", "Coordinates of k are in the reciprocal axes of the conventional cell.", "The remaining notes are on the crystal's structure and ground state.", "In a crystal of molecules, the gap in r²SCAN+rVV10 was typically 35 to 45% narrower than by G₀W₀ in our tests."], "caution": "The crystal's structure or ground state is in some doubt; see the notes after the results.", "values": {"refractive_index_at_long_wavelengths": 1.68, "electronic_permittivity": 2.83, "refractive_index_at_589_nm": 1.72, "refractive_index_at_589_nm_by_polarisation": {"at 15° from b": 1.53, "at 19° from a": 1.77, "at 12° from c": 1.84}, "birefringence_at_long_wavelengths": 0.273, "birefringence_at_589_nm": 0.312, "abbe_number": 25, "onset_of_direct_absorption_at_1_per_μm_eV": 4.13, "onset_above_band_gap_eV": 0.1, "onset_of_direct_absorption_at_10_per_μm_eV": 4.25, "direct_absorption_at_589_nm_per_μm": 0, "efficiency_of_an_ideal_solar_cell_0.5_μm_thick_by_direct_absorption_percent": 0.0}, "structure": {"cell": {"a": 6.888, "b": 7.008, "c": 12.32, "alpha": 86.51, "beta": 75.97, "gamma": 79.49}, "sites": [["C", "2i", -0.0009, 0.2522, 0.4705], ["C", "2i", 0.0545, 0.7571, 0.6308], ["C", "2i", 0.0914, 0.1779, 0.2745], ["C", "2i", 0.1555, 0.6808, 0.4286], ["C", "2i", 0.2037, 0.1937, 0.4766], ["C", "2i", 0.2951, 0.1222, 0.2798], ["C", "2i", 0.3509, 0.1302, 0.3796], ["C", "2i", 0.4421, 0.6023, 0.0118], ["H", "2i", 0.1342, 0.2426, 0.6302], ["H", "2i", 0.1382, 0.2789, 0.9305], ["H", "2i", 0.2127, 0.7153, 0.6325], ["H", "2i", 0.1798, 0.51, 0.1087], ["H", "2i", 0.1955, 0.7411, 0.1271], ["H", "2i", 0.2092, 0.1169, 0.8411], ["H", "2i", 0.3596, 0.6275, 0.7654], ["H", "2i", 0.3374, 0.4066, 0.7853], ["H", "2i", 0.3385, 0.5634, 0.183], ["H", "2i", 0.3727, 0.6619, 0.9436], ["H", "2i", 0.4091, 0.0684, 0.2058], ["H", "2i", 0.4344, 0.5737, 0.3711], ["H", "2i", 0.4583, 0.3011, 0.9749], ["H", "2i", 0.5068, 0.082, 0.3853], ["O", "2i", 0.0376, 0.3377, 0.0825], ["O", "2i", 0.1128, 0.6794, 0.3366], ["O", "2i", 0.1519, -0.0089, 0.0905], ["O", "2i", 0.1979, 0.8659, 0.8165], ["O", "2i", 0.1927, 0.2564, 0.8508], ["O", "2i", 0.2603, 0.1954, 0.5725], ["O", "2i", 0.339, 0.6222, 0.4436], ["O", "2i", 0.4332, 0.4957, 0.75], ["N", "2i", 0.2781, 0.6024, 0.1144], ["S", "2i", 0.0169, 0.1571, 0.149]], "relaxed_in": "r²SCAN+rVV10", "starting_structure": "a measured one from the Crystallography Open Database"}, "ground_state": {"method": "r²SCAN+rVV10", "program": "dft", "energy_above_hull_meV_per_atom": 126, "magnetic_order": "none"}, "notes_on_the_results": {"notes": ["Every transition is moved up by 0.83 eV, which makes the least direct gap 4.13 eV, as in HSE06. The band gap in HSE06 is 4.03 eV, and without phonons nothing is absorbed between the two.", "The transition across r²SCAN+rVV10's least direct gap, at the zone-boundary point k = (0.5, 0.5, 0), is forbidden or nearly so: its Kane energy 2|p|²/m is under 0.01 eV. The first transition at that point whose mean Kane energy is 1 eV or more lies 1.32 eV higher.", "Some polarisation reaches 1 per μm at 4.13 eV, and at 6.37 eV all of them do, a spread of 2.24 eV. The first polarisation lies at 40° from a and the last at 19° from b, 82° apart. In between, the strongest absorption falls back to 0.00 per μm, at 4.98 eV.", "Up to 11 eV, the mean ε₂, smoothed by 0.1 eV, has 5 peaks, of which the lowest in energy and the most prominent are 1.1 at 4.3 eV, 5.5 at 5.4 eV, 2.2 at 6.4 eV and 1.4 at 8.8 eV.", "The remaining notes are on the crystal's structure and ground state.", "The crystal's relaxation moved far from the starting structure.", "Its volume ends 7% smaller than in the measured structure from which it began. The calculation leaves out thermal and zero-point expansion."]}, "run_times": {"this_property": ["HSE06 single point with band energies (64 atoms, 12 k-points, bands at 6 k-points): 45 s on 16 vCPUs (Intel Xeon).", "r²SCAN+rVV10 single point with independent-particle optics (64 atoms, 32 k-points, 250 bands, k·p interpolation between the k-points): 29 s on 16 vCPUs (AMD EPYC).", "r²SCAN+rVV10 single point with independent-particle optics (64 atoms, 32 k-points, 1 k-point for the optics, 87 empty bands): 30 s on 16 vCPUs (AMD EPYC).", "Together these used 28 vCPU-minutes."]}}